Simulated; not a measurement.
{"formula": "CsNaFe2Br8", "space_group": "P-1", "property": "refractive index and optical absorption", "method": {"name": "r²SCAN+U+rVV10 by independent particles, moved to HSE06's gap, without excitons, local fields, phonons or spin–orbit coupling", "program": "dft", "known_error": "We have no test on magnets, and in our tests on 54 other crystals with direct gaps over 1.2 eV, it missed the refractive index measured below the gap by 3% on average."}, "notes": ["In a magnet one shift for all transitions is crude, and those within an ion's own shell, which colour many such crystals, are missing.", "The onsets share the error of HSE06's gap. In our tests on 44 magnetic insulators of 3d metals, HSE06 missed the measured gap, mostly an edge of absorption, by 0.7 eV on average, and was usually too wide.", "The remaining notes are on the crystal's structure and ground state.", "In our tests on five chlorides and bromides, the gap in r²SCAN with a U was up to 1.5 eV too narrow.", "r²SCAN+U+rVV10 can choose the wrong magnetic order, or give one to a crystal that really has none."], "structure": {"cell": {"a": 6.621, "b": 6.765, "c": 10.234, "alpha": 80.78, "beta": 78.7, "gamma": 70.58}, "sites": [["Cs", "1a", 0, 0, 0], ["Na", "1b", 0, 0, 0.5], ["Fe", "2i", 0.4249, 0.3989, 0.2879], ["Br", "2i", 0.1956, 0.6937, 0.717], ["Br", "2i", 0.2717, 0.2594, 0.492], ["Br", "2i", 0.2922, 0.771, 0.2781], ["Br", "2i", 0.3701, 0.2856, 0.0958]], "relaxed_in": "r²SCAN+U+rVV10 (U = 2.5 eV on Fe)", "starting_structure": "a calculated one from the Alexandria database"}, "values": {"refractive_index_at_long_wavelengths": 1.82, "electronic_permittivity": 3.32, "refractive_index_at_589_nm": 1.92, "refractive_index_at_589_nm_by_polarisation": {"at 16° from a": 1.9, "nearly perpendicular to the ac plane": 1.92, "at 26° from c": 1.94}, "birefringence_at_long_wavelengths": 0.031, "birefringence_at_589_nm": 0.041, "abbe_number": 8.8, "onset_of_direct_absorption_at_1_per_μm_eV": 3.07, "onset_above_band_gap_eV": 0.09, "onset_of_direct_absorption_at_10_per_μm_eV": 3.22, "direct_absorption_at_589_nm_per_μm": 0, "efficiency_of_an_ideal_solar_cell_0.5_μm_thick_by_direct_absorption_percent": 3.7}, "ground_state": {"method": "r²SCAN+U+rVV10", "program": "dft", "energy_above_hull_meV_per_atom": 36, "magnetic_order": "antiferromagnetic"}, "notes_on_the_results": {"notes": ["Every transition is moved up by 0.83 eV, which makes the least direct gap 3.04 eV, as in HSE06. The band gap in HSE06 is 2.98 eV, and without phonons nothing is absorbed between the two.", "The transition across r²SCAN+U+rVV10's least direct gap is weak: its Kane energy 2|p|²/m is 0.05 eV, as a mean over polarisations. The first transition at that point whose mean Kane energy is 1 eV or more lies 2.53 eV higher.", "The polarisations' onsets lie close together: their spread, from where one reaches 1 per μm to where all do, is 0.07 eV.", "Up to 10 eV, the mean ε₂, smoothed by 0.1 eV, has peaks of 3.4 at 3.5 eV, 1.7 at 5.4 eV and 3.1 at 6.4 eV.", "Sunlight (AM1.5G) offers 2.0 mA/cm² above the band gap of 2.98 eV, of which a film 500 nm thick on a mirror, with no reflection at its front, absorbs 1.5 by direct transitions. With only the radiative loss of a perfect absorber with that gap, a film's efficiency would be 3.7%.", "The remaining notes are on the crystal's structure and ground state.", "The crystal's relaxation began in space group C2/m with 12 atoms in the primitive cell, and didn't keep that symmetry."]}, "run_times": {"this_property": ["HSE06 single point with band energies (24 atoms, 12 k-points, bands at 6 k-points, spin-polarised): 68 s on 32 vCPUs (AMD EPYC).", "r²SCAN+U+rVV10 single point with independent-particle optics (24 atoms, 48 k-points, 24-point k-mesh for the optics, 269 bands, k·p interpolation between the k-points, spin-polarised): 2.2 min on 16 vCPUs (Intel Xeon).", "r²SCAN+U+rVV10 single point with independent-particle optics (24 atoms, 48 k-points, 1 k-point for the optics, 69 empty bands, spin-polarised): 2.0 min on 16 vCPUs (Intel Xeon).", "Together these used 1.7 vCPU-hours."]}}